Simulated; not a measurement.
{"formula": "NaDy(SO4)2·H2O", "space_group": "P3_121", "property": "large polarons", "method": {"name": "r²SCAN, by Fröhlich's model and Feynman's solution of it, from the band masses, the Born charges and the vibrations at Γ", "program": "our DFT code", "known_error": "In our tests on six simple semiconductors and halides, the electrons' coupling lay within 20% of the value that follows from measurements in five (listed by Devreese, arXiv:cond-mat/0004497) and was half of it in CuCl (whose measured phonon we took from memory), and holes, edges of d or f bands and compounds of Pb, Bi or Po weren't tested; none of those tests used our PAW files with 4f in the core."}, "notes": ["With 4f held in the core, the band edges are those of the other electrons, and the real crystal may have a 4f level between them.", "Masses are in electron masses, at the polar phonons' energy from each band edge, and α is the Fröhlich coupling. The model leaves out short-range forces, which can trap a carrier whatever its α.", "The remaining notes are on the crystal's structure and ground state.", "Dy is calculated as trivalent, with its 4f electrons held in the core, so their moment and levels are left out. Its PAW file is pslibrary's, regenerated with an added f projector that was set by agreement with VASP.", "The gap in r²SCAN is usually too narrow, but the 4f levels that are left out, above all Pr's and Tb's, can really lie inside a wide gap, and make the real one narrower still."], "caution": "Some of these results are doubtful; see the notes after them.", "values": {"electron_frohlich_coupling": null, "electron_polaron_binding_meV": null, "electron_polaron_mass_m_e": null, "hole_frohlich_coupling": null, "hole_polaron_binding_meV": null, "hole_polaron_mass_m_e": null, "mean_longitudinal_polar_phonon_meV": null}, "structure": {"cell": {"a": 6.827, "c": 12.661}, "sites": [["Na", "3a", 0.4739, 0, "1/3"], ["Dy", "3b", 0.4374, 0, "5/6"], ["H", "6c", 0.0406, 0.9503, 0.5442], ["S", "6c", 0.0142, 0.4572, 0.4069], ["O", "3b", 0.089, 0, "5/6"], ["O", "6c", 0.1254, 0.3839, -0.0043], ["O", "6c", 0.1331, 0.6496, 0.3332], ["O", "6c", 0.1284, 0.6214, 0.8508], ["O", "6c", 0.1736, 0.4148, 0.4677]], "relaxed_in": "r²SCAN", "starting_structure": "a calculated one from the Materials Project"}, "ground_state": {"method": "r²SCAN", "program": "our DFT code", "energy_above_hull_meV_per_atom": 0, "magnetic_order_without_4f_moments": "none"}, "notes_on_the_results": {"notes": ["A vibration at Γ is imaginary, at 138i cm⁻¹, so the crystal would distort. That vibration's kinetic energy is 49% O and 47% H.", "ε∞ is 2.56. What follows is for the undistorted crystal, and leaves out any vibration that stays imaginary with the long wave's own field. By the others, 1/ε∞ − 1/ε₀, as a mean over directions, is 0.264. The longitudinal polar modes that screen most lie between 21 and 152 meV. One mean stands for them only roughly. Of all this, only ε∞ counts as a value.", "Electrons, at Γ: the conductivity mass is 0.55, and α uses ⟨√m⟩² = 0.55. Summed over the polar modes, α is 3.59, and with a mean phonon of 47 meV the length √(ħ/2mω) is 12.1 Å. The polaron is bound by 180 meV, and its mass is 1.2. None of these numbers for the electrons counts as a value, since the crystal would distort.", "Holes, at Γ: their bands are flat in some direction, so they have no mass, and the model doesn't apply."]}, "run_times": {"this_property": ["Our DFT code, r²SCAN DFPT Γ-point phonons, permittivity and Born charges with their ground state (45 atoms, 36 k-points): 84 min on 16 vCPUs (Intel Xeon).", "Our DFT code, r²SCAN single point with band energies, 3 runs (45 atoms, 36 k-points): from 21 s (bands at 15 k-points) to 69 s (bands at 56 k-points) on 16 vCPUs (Intel Xeon), summing to 2.1 min.", "Together these used 23 vCPU-hours."]}}